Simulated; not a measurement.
{"formula": "Sr4GeSb", "space_group": "C2/c", "property": "relaxed structure and formation energy", "method": {"name": "r²SCAN", "program": "dft", "known_error": "On alloys and other crystals with few anions or none in our tests, it missed measured formation enthalpies by 0.05 eV per atom and volumes by 1.5% on average. Its competing phases and elements may have used any of our builds. Put on one zero, their energies agreed within 0.13 meV per atom in nine of ten, but about one magnetic run in fifty ended in another state."}, "notes": ["A learned potential took the relaxation's first steps, and DFT finished it. No distortion of lower symmetry was looked for, except any that an order of spins or orbitals brings, so the crystal may be unstable against one.", "The values with spin–orbit coupling rest on a further run, with no atom moved and the spins started along c. All the others leave it out.", "The hull is built from a list of measured and predicted phases of these elements, in the same method. Most of those were relaxed by a learned potential and then loosely by DFT, which in a few left the potential's cell as it was.", "The states at the Fermi level are averaged over about 0.1 eV.", "A label such as Sr1 counts that element's sites, in the structure's order.", "The formation energy is relative to fcc Sr (ferromagnetic in r²SCAN, unlike the real metal; the moments lower that metal by about 8 meV per Sr atom), diamond Ge and rhombohedral Sb.", "Our list of phases has no other structure of this formula, so none was compared."], "caution": "Some of these results are doubtful; see the notes after them.", "structure": {"cell": {"a": 10.237, "b": 14.603, "c": 7.328, "beta": 123.26}, "sites": [["Sr", "8f", 0.1182, 0.1763, 0.0967], ["Sr", "8f", 0.2065, 0.4398, 0.2771], ["Ge", "4e", 0, 0.9985, 0.25], ["Sb", "4e", 0, 0.6356, 0.25]], "relaxed_in": "r²SCAN", "before_relaxation": {"source": "a calculated one from the Alexandria database", "space_group": "C2/c", "cell": {"a": 10.264, "b": 14.641, "c": 7.371, "beta": 123.23}, "sites": [["Sr", "8f", 0.1176, 0.175, 0.0938], ["Sr", "8f", 0.2073, 0.4392, 0.2786], ["Ge", "4e", 0, 0.9985, 0.25], ["Sb", "4e", 0, 0.6353, 0.25]]}}, "values": {"formation_energy_eV_per_atom": -0.78, "energy_above_hull_meV_per_atom": 88, "cohesive_energy_eV_per_atom": 3.05, "band_gap_eV": 0.0, "states_at_fermi_level_per_eV_per_atom": 0.24, "unenhanced_sommerfeld_coefficient_mJ_per_K2_per_mol_of_atoms": 0.57, "density_g_per_cm3": 3.95, "volume_Å3_per_atom": 38.17, "magnetic_order": "ferromagnetic", "kind_of_order_is_decided_in_this_method": false, "net_moment_μB_per_formula_unit": 0.3, "formation_energy_with_spin_orbit_eV_per_atom": -0.78, "band_gap_with_spin_orbit_eV": 0.0, "states_at_fermi_level_with_spin_orbit_per_eV_per_atom": 0.19, "dimensions_of_bonding": 3, "is_polar": false, "nearest_neighbours_Å": {"Sr–Ge": 3.23, "Sr–Sb": 3.41}, "neighbours": {"Sr1": "2 Ge at 3.31 and 3.33 Å, 2 Sb at 3.47 and 3.48 Å and 8 Sr at 3.77 to 4.36 Å", "Sr2": "2 Ge at 3.23 Å, 2 Sb at 3.41 and 3.50 Å and 9 Sr at 3.77 to 4.36 Å", "Ge": "8 Sr (4 at 3.23, 2 at 3.31 and 2 at 3.33 Å)", "Sb": "8 Sr at 3.41 to 3.50 Å"}, "shortest_distances_of_other_pairs_Å": {"Ge–Ge": 3.66}, "lowest_mixture_of_other_formulas": [{"formula": "Sr5GeSb2", "space_group": "Pnma", "share_of_atoms": 0.667, "formation_energy_eV_per_atom": -1.059, "structure_is_from": "Alexandria"}, {"formula": "Sr2Ge", "space_group": "Pnma", "share_of_atoms": 0.25, "formation_energy_eV_per_atom": -0.649, "structure_is_from": "the Materials Project"}, {"formula": "Sr", "share_of_atoms": 0.083}], "energy_above_that_mixture_meV_per_atom": 88}, "notes_on_the_results": {"notes": ["The magnetic order is undecided, since no order with opposed spins was tried. DFT often gives a metal weak moments that the real one lacks, so this one's may not be real.", "It has no gap, as the valence and conduction bands overlap, by at least 0.69 eV.", "With spin–orbit coupling it has no gap, as the valence and conduction bands, of both spins together, overlap by at least 0.21 eV. Without it there is none, as they overlap by at least 0.25 eV. The two overlaps come from different k-points, so a change in them needn't all be the coupling's."]}, "run_times": {"relaxation_and_ground_state": ["The learned potential PET-MAD, first guess at the structure, which DFT may not use (12 atoms): 10 s on 4 vCPUs (Intel Xeon).", "r²SCAN single point (12 atoms, 24 k-points, spin-polarised): 34 s on 4 vCPUs (Intel Xeon).", "r²SCAN single point, 3 runs (12 atoms, 105 k-points, light settings): from 6 s to 37 s (spin-polarised) on 16 vCPUs, summing to 60 s.", "r²SCAN relaxation, 4 runs (12 atoms): from 11 s (90 k-points, 5 steps) to 77 s (90 k-points, spin-polarised, 7 steps) on 16 vCPUs, summing to 2.8 min.", "r²SCAN single point with band energies, 3 runs (12 atoms, 245 k-points, spin-polarised): from 43 s (bands at 34 k-points) to 53 s (bands at 145 k-points) on 16 vCPUs (AMD EPYC), summing to 2.5 min.", "r²SCAN single point with density of states (12 atoms, 40 k-points, 320-point k-mesh for the density of states, spin-polarised): 23 s on 16 vCPUs (AMD EPYC).", "r²SCAN+SOC single point with density of states (12 atoms, 40 k-points, 320-point k-mesh for the density of states): 76 s on 16 vCPUs (AMD EPYC).", "r²SCAN+SOC single point with band energies (12 atoms, 40 k-points, bands at 20 k-points): 44 s on 16 vCPUs (AMD EPYC).", "Together these used 2.4 vCPU-hours."]}}